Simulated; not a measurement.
{"formula": "TaRuGe", "space_group": "Ima2", "property": "electric field gradients and quadrupole couplings", "method": {"name": "r²SCAN", "program": "dft", "known_error": "In our tests on 74 crystals, 83 quadrupole couplings of various elements lay typically 10% from the measured ones, and within 25% four times in five, though small ones can be far off."}, "notes": ["The gradients are for atoms at rest. Vzz is the tensor's principal value of largest size. A coupling is the size of eQVzz/h, for the isotope's tabulated quadrupole moment Q (Stone, IAEA, INDC(NDS)-0833, 2021). A site's number counts its element's sites in the structure's order.", "Spin–orbit coupling is left out, which can move the gradients at and beside Ta. In our tests it moved some heavy elements' by next to nothing, and Bi's in Bi₂Se₃ by over half."], "caution": "Some of these results are doubtful; see the notes after them.", "structure": {"cell": {"a": 7.471, "b": 11.181, "c": 6.567}, "sites": [["Ta", "4b", 0.25, 0.0023, 0], ["Ta", "4b", 0.25, 0.2365, 0.3401], ["Ta", "4b", 0.25, 0.6909, 0.8858], ["Ru", "4a", 0, 0, 0.3384], ["Ru", "8c", 0.0467, 0.6223, 0.2117], ["Ge", "4b", 0.25, 0.0453, 0.5852], ["Ge", "8c", 0.0069, 0.6669, 0.584]], "relaxed_in": "r²SCAN", "starting_structure": "a calculated one from the Alexandria database"}, "values": {"sites": {"Ta1": {"Vzz_1e21_V_per_m2": -8.1, "asymmetry": 0.52, "isotope": "181Ta", "quadrupole_coupling_size_MHz": 621, "highest_NQR_line_MHz": 129}, "Ta2": {"Vzz_1e21_V_per_m2": -6.75, "asymmetry": 0.39, "isotope": "181Ta", "quadrupole_coupling_size_MHz": 518, "highest_NQR_line_MHz": 109}, "Ta3": {"Vzz_1e21_V_per_m2": -15.5, "asymmetry": 0.53, "isotope": "181Ta", "quadrupole_coupling_size_MHz": 1190, "highest_NQR_line_MHz": 248}, "Ru1": {"Vzz_1e21_V_per_m2": -3.2, "asymmetry": 0.77, "isotope": "101Ru", "quadrupole_coupling_size_MHz": 35.6, "highest_NQR_line_MHz": 9.78}, "Ru2": {"Vzz_1e21_V_per_m2": 2.31, "asymmetry": 0.12, "isotope": "101Ru", "quadrupole_coupling_size_MHz": 25.6, "highest_NQR_line_MHz": 7.67}, "Ge1": {"Vzz_1e21_V_per_m2": 5.67, "asymmetry": 0.65, "Vzz_axis": "at 62° to its shortest bond (to Ru)", "isotope": "73Ge", "quadrupole_coupling_size_MHz": 26.9, "highest_NQR_line_MHz": 4.32}, "Ge2": {"Vzz_1e21_V_per_m2": -0.88, "asymmetry": 0.92, "Vzz_axis": "towards a neighbouring Ta", "isotope": "73Ge", "quadrupole_coupling_size_MHz": 4.18, "highest_NQR_line_MHz": 0.647}}}, "ground_state": {"method": "r²SCAN", "program": "dft", "energy_above_hull_meV_per_atom": 37, "magnetic_order": "none"}, "notes_on_the_results": {"notes": ["By Löwdin's projections, Ge1's p orbital along the axis of Vzz holds 0.98 electrons, and the two across it 1.03 each on average; Ge2's p orbital along the axis of Vzz holds 1.05 electrons, and the two across it 1.04 each on average. These counts move charge from anions to cations, so they compare only between sites with like neighbours, and to about 0.03 electron. In our tests an imbalance of under 0.2 electron followed the gradient poorly.", "At Ta1, Ta2, Ta3, Ru1 and Ru2, a coarser mesh of k-points may change the gradient by up to a quarter, or by 0.04 × 10²¹ V/m² where it is small.", "Where the asymmetry is near 1, Vzz's sign and axis say little."]}, "run_times": {"this_property": ["r²SCAN single point with electric field gradients, 2 runs (18 atoms): 40 s (384 k-points) and 67 s (720 k-points) on 16 vCPUs (Intel Xeon).", "r²SCAN single point (18 atoms, 384 k-points): 51 s on 16 vCPUs (Intel Xeon).", "Together these used 42 vCPU-minutes."]}}